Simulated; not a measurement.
{"title": "HF breaking the Si–O back bond of (*CH₂)(*O)₂SiF, on α-cristobalite SiO₂(101) with 4.9 single silanols per nm²", "sort": "cleavage of a back bond", "process": "chemical etching, by neutral molecules or atoms in a vacuum, with no ions, light or solvent", "equation": "(*CH₂)(*O)₂SiF + HF(g) → (*CH₂)(*O)SiF₂ + *OH", "notation": "A star marks an atom that is bound to the rest of the solid, a dot a dangling bond, and (g) one molecule or atom in the gas.", "surface": "α-cristobalite SiO₂(101) with 4.9 single silanols per nm². CH₂ took the place of one of the O atoms that bind the reacting atom to the solid. On the reacting Si atom, F took the place of OH.", "molecules": ["HF, hydrogen fluoride"], "series": [{"series": "A molecule breaks one of a surface atom's bonds (the proton's relay: none; the surface: α-cristobalite SiO₂(101) with 4.9 single silanols per nm²; the site: 1; the bond: to *O (a back bond); the atom's end groups: F; the atom's bonds to the solid: 3; the atom's replaced neighbours: 1 CH₂)", "what_changes": "the etchant", "here": "HF"}, {"series": "A molecule breaks one of a surface atom's bonds (the etchant: HF; the surface: α-cristobalite SiO₂(101) with 4.9 single silanols per nm²; the site: 1; the bond: to *O (a back bond); the atom's end groups: F; the atom's bonds to the solid: 3; the atom's replaced neighbours: 1 CH₂)", "what_changes": "the proton's relay", "here": "none"}, {"series": "A molecule breaks one of a surface atom's bonds (the etchant: HF; the proton's relay: none; the surface: α-cristobalite SiO₂(101) with 4.9 single silanols per nm²; the site: 1; the atom's end groups: F; the atom's bonds to the solid: 3; the atom's replaced neighbours: 1 CH₂; the kind of bond: one to the solid)", "what_changes": "the bond", "here": "to *O (a back bond)"}, {"series": "A molecule breaks one of a surface atom's bonds (the etchant: HF; the proton's relay: none; the surface: α-cristobalite SiO₂(101) with 4.9 single silanols per nm²; the site: 1; the atom's end groups: F; the atom's bonds to the solid: 3; the kind of bond: one to the solid)", "what_changes": "the atom's replaced neighbours, and where an atom has unlike bonds the one that breaks", "here": "1 CH₂, bond to *O (a back bond)"}], "method": {"slab": "The slab was cut from the bulk crystal, with two sheets of tetrahedra. Its lowest layers are held at the bulk's places, and their cut bonds are capped with H. Its top was annealed with the learned potential PET-MAD-S 1.6, and r²SCAN+rVV10 then chose among several forms. For this record DFT relaxed all but the 40 held atoms of the slab's 113 (Si₃₂CH₁₇O₆₂F), in a periodic cell of 12.86 by 12.86 Å at 99° (1.63 nm²) that is 22.5 Å high. The cell's sides and the held atoms' places were set beforehand, with our DFT code, another plane-wave PAW code.", "dft": "Plane-wave PAW DFT in VASP 6.6.1, with a cutoff of 500 eV, the Γ point alone, Gaussian smearing of 0.01 eV and a dipole correction. Each gas is one molecule in a box, at the same cutoff. The PAW datasets are VASP's C_GW_new, F_GW_new, H_GW, O_GW_new and Si, whose projectors are applied in real space on slabs. Structures were converged on r²SCAN+rVV10's own forces, to 0.03 eV/Å unless a doubt says otherwise, by our optimiser, in which a learned potential only chooses the next point. Each energy is then a single point from a fresh start, with its total moment held at a whole number. Where a closed shell on a slab had orbitals that polarise easily, or a narrow gap, a start with opposed moments was tried too, and a triplet if that won, if the gap was narrow or, in r²SCAN+rVV10, if one atom had filled and empty levels close together. A molecule with a small gap was tried at other total moments. Other methods began from r²SCAN+rVV10's moments, and on a slab kept an open shell's total. The lowest state is given, and that search can miss a lower one. The values in HSE06-D3(BJ), rev-vdW-DF2 and RPBE are such single points on r²SCAN+rVV10's structures, and not those methods' own minima or saddles. RPBE has no dispersion term, so can put a state that dispersion binds, as it does a large adsorbed molecule, far too high. Short launches in RPBE start each run, seed its spins, and print the charges of r²SCAN+rVV10's orbitals, which they then hold still. Their energies and forces, of which VASP can warn, aren't used. HSE06's exact exchange is on VASP's coarser grid (PRECFOCK = Fast), which by an estimate puts about 1% of such cases off by 0.02 to 0.05 eV, or over 10% of a small value.", "search": "Paths were searched with the potential PET-MAD (PET-MAD-S 1.6, learned from r²SCAN without spin), with D3(BJ) added. From 2 choices of reacting atoms it relaxed 154 poses with the bonds half made, tried to climb from 4 of them to saddles, and drove the bonds from 16 other starts, and found 17 paths, repeats included. 5 of the lowest paths were then tried in DFT. The record gives one that runs downhill from the gas if there is one, and otherwise the lowest, preferring those without side reactions. Each saddle has a negative curvature in DFT, and was followed down on both sides. A lower path, or another reaction altogether, may exist. Any barrier between the gas and the path's start wasn't searched for in DFT. Beside those counts, a second search from 23 new starts, with another learned potential, offered DFT two further paths. The path that is given came from it. The lowest product was also sought by a second search, from new starts.", "clusters": "A value “on a cluster” is the slab's in HSE06-D3(BJ), plus the named method's less HSE06-D3(BJ)'s on CH8F2O2Si2, which is cut from each structure around the reacting atoms, with H on its 5 cut bonds. A gas is its own cluster. Those runs are PySCF's, all-electron and scalar-relativistic (X2C), with density fitting and no counterpoise correction. The functionals are in x2c-TZVPPall with added diffuse functions, and the VV10 and rVV10 terms are evaluated on densities that were converged without them. CCSD(T) is on restricted Hartree–Fock orbitals in x2c-TZVPPall, with a frozen core, and without the empty natural orbitals that MP2 and HSE06 hardly fill. MP2 adds those orbitals and the step to x2c-QZVPPall with diffuse functions, without extrapolating. Whatever the cluster leaves out, such as most of a molecule's binding by dispersion, stays the hybrid's. As a test of the cut, the change from r²SCAN+rVV10 to HSE06-D3(BJ) in the barrier differs by 0.04 eV between cluster and slab, or 2% of that value. In six steps of deposition, ωB97M-V's values on a cluster lay a mean 0.07 eV (6%) from its values on the whole slab in our DFT code, mostly binding more, and 0.19 eV (25%) for one adsorption.", "zero_point_terms": "They are harmonic, from the vibrations of 10 atoms at and around the reacting bonds, with all the others held. DFT's are from central differences of 0.03 Å, which soften the turning of an X–H, so that a free H₂'s or HF's reads up to about 200i cm⁻¹. "}, "known_errors": ["Where 17 saddles from the same search were set against experiments, mostly for small molecules on silicon and metals, r²SCAN+rVV10's energy from the gas was off by 0.38 eV on average (70% of their mean size), and too low in 16. Against seven measured activation energies of eliminations from silanes, halodisilanes and germanes in the gas, r²SCAN+rVV10 with zero-point terms was off by 0.18 eV on average (8%), and missed our mark on the changes between like reactions (0.28 eV off, or about 100% of their mean size). On those molecules ωB97M-V (7%) and CCSD(T) (5%) met our marks. The highest step of one atom's removal didn't predict the measured activation energies of eight whole etches of Si and SiO₂, and missed our mark. Three of those, all by halogens or their atoms, had a stage for which no path to a stable product was found, and the other five were off by 0.8 eV on average (about 80%). These checks, and any counts of repeated searches, are from calculations in our DFT code, another code. The quickest 26 of 28 steps that were searched afresh in both codes had the same sort of outcome, though in one a search found only a part of the path. Their r²SCAN+rVV10 barriers and other energies differed by a mean 0.018 eV (under 2%), and by at most 0.05 eV but for two reaction energies (0.13 and 0.28 eV), whose searches probably found different products. The other 2 weren't compared.", "In a random 44 steps with a whole barrier, a harder search from another seed moved that by a mean 0.04 eV (3%), and lowered no highest saddle by over 0.05 eV, but in two it found only a barrier 0.3 or 0.5 eV (5 or 48%) higher. Of eight with a partial or stray path, it lowered one by 1.05 eV (75% of those barriers' mean). Of 11 with no barrier, it gave a saddle in one. ", "Energies are electronic ones, extrapolated to no smearing, with no zero-point, thermal or entropy terms and no spin–orbit coupling. They hold for this slab and coverage, and the slab's size wasn't varied for this case."], "reacting_bonds": {"mechanism_searched": "The reacting Si atom gains F, and the O atom from which it parts gains H.", "site_and_mechanism": "directly", "bonds_to_form": ["Si81–F114", "O78–H115"], "bonds_to_break": ["F114–H115", "Si81–O78"]}, "outcome": "One saddle was found on the path.", "values": [{"quantity": "barrier", "definition": "The energy of the saddle less that of the adsorbed complex. The path itself starts 0.12 eV above the latter, and no barrier between those two was calculated.", "eV": {"r²SCAN+rVV10": 1.64, "CCSD(T) on a cluster": 1.82, "HSE06-D3(BJ)": 1.72, "rev-vdW-DF2": 1.58, "RPBE": 1.68, "ωB97M-V on a cluster": 1.72}, "agreement": "The slab's 3 methods with dispersion span 0.14 eV, or 9% of r²SCAN+rVV10's value.", "zero_point_term_to_add_eV": {"r²SCAN+rVV10": -0.05}}, {"quantity": "saddle's energy from the gas", "definition": "The energy of the saddle less that of the reactants apart. It's negative where the saddle lies below the gas's level.", "eV": {"r²SCAN+rVV10": 0.91, "CCSD(T) on a cluster": 1.15, "HSE06-D3(BJ)": 1.03, "rev-vdW-DF2": 0.91, "RPBE": 1.26, "ωB97M-V on a cluster": 1.02}, "agreement": "The slab's 3 methods with dispersion agree on the sign, and span 0.12 eV, or 13% of r²SCAN+rVV10's value. RPBE, without dispersion, has the same sign as r²SCAN+rVV10.", "zero_point_term_to_add_eV": {"r²SCAN+rVV10": 0.03}}, {"quantity": "reverse barrier", "definition": "The energy of the saddle less that of the path's end.", "eV": {"r²SCAN+rVV10": 0.82, "CCSD(T) on a cluster": 0.92, "HSE06-D3(BJ)": 0.79, "rev-vdW-DF2": 0.72, "RPBE": 0.8, "ωB97M-V on a cluster": 0.85}, "agreement": "The slab's 3 methods with dispersion span 0.10 eV, or 12% of r²SCAN+rVV10's value.", "zero_point_term_to_add_eV": {"r²SCAN+rVV10": -0.07}}, {"quantity": "adsorption energy", "definition": "The energy of the adsorbed complex less that of the reactants apart. It's negative where the gas binds, before it reacts. Only places near the reacting sites were searched.", "eV": {"r²SCAN+rVV10": -0.73, "CCSD(T) on a cluster": -0.68, "HSE06-D3(BJ)": -0.69, "rev-vdW-DF2": -0.66, "RPBE": -0.42, "ωB97M-V on a cluster": -0.69}, "agreement": "The slab's 3 methods with dispersion agree on the sign, and span 0.07 eV, or 10% of r²SCAN+rVV10's value. RPBE, without dispersion, has the same sign as r²SCAN+rVV10.", "zero_point_term_to_add_eV": {"r²SCAN+rVV10": 0.08}}, {"quantity": "reaction energy", "definition": "The energy of the path's end less that of the reactants apart. It's negative where the step releases energy. The product is the minimum in which this path ends, and may not be the lowest.", "eV": {"r²SCAN+rVV10": 0.09, "CCSD(T) on a cluster": 0.23, "HSE06-D3(BJ)": 0.24, "rev-vdW-DF2": 0.19, "RPBE": 0.45, "ωB97M-V on a cluster": 0.18}, "agreement": "The slab's 3 methods with dispersion agree on the sign, and span 0.15 eV. RPBE, without dispersion, has the same sign as r²SCAN+rVV10.", "zero_point_term_to_add_eV": {"r²SCAN+rVV10": 0.11}}, {"quantity": "reaction energy to the lowest product found", "definition": "The same equation's energy, to the lowest product of a separate search over sites and conformers, which a learned potential proposed and DFT relaxed. No path to that product was calculated. This case's series take this value. Its route or site: directly. In it O57 is bonded to H115 and Si53; Si81 is bonded to F113, F114, O78 and C85; F114 is bonded to Si81; H115 is bonded to O57.", "eV": {"r²SCAN+rVV10": -0.43, "HSE06-D3(BJ)": -0.29, "rev-vdW-DF2": -0.33, "RPBE": -0.04}, "agreement": "The slab's 3 methods with dispersion agree on the sign, and span 0.14 eV, or 33% of r²SCAN+rVV10's value. RPBE, without dispersion, has the same sign as r²SCAN+rVV10."}], "rate_constants": {"about": "log₁₀ of rates in s⁻¹ over one saddle at one site, by harmonic transition-state theory. Each takes its method's energies, and r²SCAN+rVV10's quantum vibrations of the atoms that the zero-point terms cover, with those under 50 cm⁻¹ raised to that. The spread is that of the methods with dispersion. It isn't the whole error, since tunnelling, other paths, anharmonic motion and the other atoms' entropy are left out. None is given where a barrier is too low for the theory, or from a molecule that the method binds by under 3kT. They haven't been checked against measurements, and aren't rates of growth or etching.", "tables": [{"of": "From the gas over the saddle. It's for a free site and an ideal gas at 1 Torr, and holds while adsorbed molecules mostly desorb again. None is given where they would mostly fill the site.", "rates": [{"celsius": 250, "log10_per_second": {"r²SCAN+rVV10": -6.5, "CCSD(T) on a cluster": -8.7, "HSE06-D3(BJ)": -7.6, "rev-vdW-DF2": -6.5, "RPBE": -9.8, "ωB97M-V on a cluster": -7.5}, "spread_in_decades": 2.2}, {"celsius": 600, "log10_per_second": {"r²SCAN+rVV10": -2.9, "CCSD(T) on a cluster": -4.2, "HSE06-D3(BJ)": -3.5, "rev-vdW-DF2": -2.9, "RPBE": -4.9, "ωB97M-V on a cluster": -3.5}, "spread_in_decades": 1.3}]}, {"of": "From the adsorbed complex over the saddle. The molecule can desorb instead, so this doesn't rank gases by how readily they react.", "rates": [{"celsius": 25, "log10_per_second": {"r²SCAN+rVV10": -14.5, "CCSD(T) on a cluster": -17.5, "HSE06-D3(BJ)": -15.8, "rev-vdW-DF2": -13.4, "RPBE": -15.1, "ωB97M-V on a cluster": -15.7}, "spread_in_decades": 4.1}, {"celsius": 250, "log10_per_second": {"r²SCAN+rVV10": -2.9, "CCSD(T) on a cluster": -4.6, "HSE06-D3(BJ)": -3.6, "rev-vdW-DF2": -2.2, "RPBE": -3.2, "ωB97M-V on a cluster": -3.6}, "spread_in_decades": 2.4}, {"celsius": 600, "log10_per_second": {"r²SCAN+rVV10": 3.3, "CCSD(T) on a cluster": 2.3, "HSE06-D3(BJ)": 2.9, "rev-vdW-DF2": 3.7, "RPBE": 3.1, "ωB97M-V on a cluster": 2.9}, "spread_in_decades": 1.4}]}, {"of": "Backwards from the path's end over the saddle.", "rates": [{"celsius": 25, "log10_per_second": {"r²SCAN+rVV10": -0.1, "CCSD(T) on a cluster": -1.7, "HSE06-D3(BJ)": 0.5, "rev-vdW-DF2": 1.6, "RPBE": 0.2, "ωB97M-V on a cluster": -0.5}, "spread_in_decades": 3.3}, {"celsius": 250, "log10_per_second": {"r²SCAN+rVV10": 5.4, "CCSD(T) on a cluster": 4.4, "HSE06-D3(BJ)": 5.7, "rev-vdW-DF2": 6.3, "RPBE": 5.5, "ωB97M-V on a cluster": 5.1}, "spread_in_decades": 1.9}, {"celsius": 600, "log10_per_second": {"r²SCAN+rVV10": 8.3, "CCSD(T) on a cluster": 7.7, "HSE06-D3(BJ)": 8.4, "rev-vdW-DF2": 8.8, "RPBE": 8.4, "ωB97M-V on a cluster": 8.1}, "spread_in_decades": 1.1}]}]}, "states": {"about": "All of these are r²SCAN+rVV10's, unless a key names another method. An atom's number is its place in the cell, and a bonded neighbour is any atom within about 1.3 times the sum of the covalent radii, which at a saddle can be a mere contact. Energies count from the surface before the step, with any arriving gas far away. An imaginary wavenumber is from DFT's curvature along a direction that the optimiser's model gave, so its size is roughly a lower limit. Stiff vibrations are the harmonic ones above 1300 cm⁻¹, of the atoms around the reacting bonds alone. A slab's gap and edges are those of the whole thin slab at its k-points, surface states and underside included, so they aren't the material's own. Where a molecule has no bound empty level, its LUMO is a state of its box. The dipole is the whole cell's, and is positive where its positive end is on top. Bader's charges are from VASP's smooth valence density, in basins that critic2 found, and in tests lay up to 0.23 e from those of our DFT code (about 6% of Si's, and 10% of H's). ", "in_order": [{"state": "the surface before the step", "is": "a minimum", "lengths_Å": {"Si81–O78": 1.62}, "stiff_vibrations_per_cm": [1377, 3017, 3072], "bonded_neighbours_Å": {"O78": "Si54 1.62, Si81 1.62", "Si81": "F113 1.60, O78 1.62, O57 1.62, C85 1.83"}, "bader_charges_e": {"O78": -1.63, "Si81": 3.14}, "gap_eV": {"r²SCAN+rVV10": 6.7, "HSE06-D3(BJ)": 7.74}, "band_edges_from_the_vacuum_eV": {"r²SCAN+rVV10": {"highest_filled": -8.18, "lowest_empty": -1.49}, "HSE06-D3(BJ)": {"highest_filled": -9.1, "lowest_empty": -1.35}}, "dipole_e_Å": -0.01, "angles_deg": {"Si81–O78–Si54": 138}}, {"state": "the arriving gas", "is": "a molecule of HF", "lengths_Å": {"F114–H115": 0.92}, "stiff_vibrations_per_cm": [4055], "bonded_neighbours_Å": {"F114": "H115 0.92", "H115": "F114 0.92"}, "bader_charges_e": {"F114": -0.77, "H115": 0.77}, "homo_lumo_gap_eV": {"r²SCAN+rVV10": 9.72, "HSE06-D3(BJ)": 10.73}}, {"state": "the adsorbed complex", "is": "a minimum off the path, the lowest that was found with the gas whole, which may lie at another site", "energy_eV": -0.73, "lengths_Å": {"F114–H115": 0.97, "H115–O98": 1.53, "F114–H108": 1.79}, "stiff_vibrations_per_cm": [1376, 2980, 3023, 3078], "bonded_neighbours_Å": {"O98": "H102 0.97, Si74 1.66", "H108": "O105 0.97", "F114": "H115 0.97", "H115": "F114 0.97"}, "bader_charges_e": {"O98": -1.46, "H108": 0.71, "F114": -0.8, "H115": 0.76, "sum over the atoms from the gas": -0.04}, "gap_eV": {"r²SCAN+rVV10": 6.64, "HSE06-D3(BJ)": 7.72}, "dipole_e_Å": -0.09}, {"state": "the path's start", "is": "a minimum", "energy_eV": -0.61, "lengths_Å": {"Si81–F114": 3.65, "O78–H115": 2.93, "F114–H115": 0.96, "Si81–O78": 1.62}}, {"state": "the saddle", "is": "a saddle", "energy_eV": 0.91, "lengths_Å": {"Si81–F114": 1.92, "O78–H115": 1.08, "F114–H115": 1.31, "Si81–O78": 1.77}, "angles_deg": {"H115–F114–Si81": 74, "O78–Si81–F114": 72, "F114–H115–O78": 129, "Si81–O78–H115": 85}, "imaginary_wavenumber_per_cm": 399, "stiff_vibrations_per_cm": [1391, 2320, 3020, 3093], "bonded_neighbours_Å": {"O78": "H115 1.08, Si54 1.67, Si81 1.77", "Si81": "F113 1.62, F114 1.92, O57 1.67, O78 1.77, C85 1.83", "F114": "Si81 1.92", "H115": "O78 1.08"}, "bader_charges_e": {"O78": -1.57, "Si81": 3.15, "F114": -0.81, "H115": 0.69, "sum over the atoms from the gas": -0.12}, "gap_eV": {"r²SCAN+rVV10": 6.49, "HSE06-D3(BJ)": 7.48}, "dipole_e_Å": -0.01}, {"state": "the path's end", "is": "a minimum", "energy_eV": 0.09, "lengths_Å": {"Si81–F114": 1.59, "O78–H115": 0.97, "F114–H115": 3.32, "Si81–O78": 2.64}, "stiff_vibrations_per_cm": [1396, 3013, 3070, 3694], "bonded_neighbours_Å": {"O78": "H115 0.97, Si54 1.63", "Si81": "F114 1.59, F113 1.61, O57 1.63, C85 1.84", "F114": "Si81 1.59", "H115": "O78 0.97"}, "bader_charges_e": {"O78": -1.48, "Si81": 3.14, "F114": -0.85, "H115": 0.68, "sum over the atoms from the gas": -0.17}, "gap_eV": {"r²SCAN+rVV10": 6.54, "HSE06-D3(BJ)": 7.6}, "dipole_e_Å": -0.03}]}, "structures": {"about": "Positions in Å of the reacting groups and the atoms that hold them, with the vacuum along +z. The minima and saddles are r²SCAN+rVV10's. The slab is periodic in its plane, so two bonded atoms may be printed a cell apart.", "the path's start": "Si54 4.60 0.42 11.33; O57 7.34 -1.55 11.59; O78 5.79 0.41 12.42; Si81 7.09 -0.49 12.79; C85 8.49 0.60 13.20; F113 6.70 -1.39 14.05; F114 4.48 0.27 15.22; H115 4.14 -0.45 14.69", "the saddle": "Si54 4.56 0.34 11.27; O57 7.36 -1.51 11.67; O78 5.79 0.30 12.40; Si81 7.17 -0.59 13.06; C85 8.74 0.33 13.20; F113 6.90 -1.85 14.05; F114 6.39 0.44 14.47; H115 5.68 0.69 13.40", "the path's end": "Si54 4.75 0.53 11.33; O57 7.48 -1.66 11.93; O78 6.04 0.93 12.24; Si81 7.59 -0.89 13.36; C85 8.60 0.64 13.35; F113 8.27 -1.94 14.37; F114 6.16 -0.82 14.04; H115 6.51 1.73 11.96"}, "run_times": ["relaxations with the learned potential PET-MAD and D3(BJ) (113 atoms): 54 s on 8 vCPUs (Intel Xeon).", "search for the lowest product with the learned potential PET-MAD and D3(BJ) (115 atoms): 525 s on 16 vCPUs (AMD EPYC).", "search for the step's paths with the learned potential PET-MAD and D3(BJ) (115 atoms): 3,164 s on 16 vCPUs (AMD EPYC).", "starts for a second search with the learned potential PET-MAD and D3(BJ) (115 atoms): 374 s on 8 vCPUs (AMD EPYC).", "searches for saddles and their ends with a learned potential, and not DFT (115 atoms): 47 s on one shared H100.", "single points on a second search's paths with the learned potential PET-MAD and D3(BJ) (115 atoms): 132 s on 4 vCPUs (AMD EPYC).", "first guesses at the step's saddles with the learned potential PET-MAD and D3(BJ) (115 atoms): 332 s on 16 vCPUs (Intel Xeon).", "relaxations with a learned potential, and not DFT (115 atoms): 54 s on one shared H100.", "checks of the proposed structures with the learned potential PET-MAD and D3(BJ) (115 atoms): 23 s on 8 vCPUs (AMD EPYC).", "single points of a molecule or a capped cluster in HSE06-D3(BJ), ωB97M-V, r²SCAN+rVV10, in a triple-zeta basis, in PySCF, 5 runs (2 to 15 atoms): 10 to 87 s each on 8 vCPUs (AMD EPYC).", "CCSD(T) of a molecule or a capped cluster in a triple-zeta basis, with MP2 in a quadruple-zeta one, in PySCF, 2 runs (2 to 13 atoms): 10 to 116 s each on 8 vCPUs (AMD EPYC).", "CCSD(T) of a molecule or a capped cluster in a triple-zeta basis, with MP2 in a quadruple-zeta one, in PySCF, 3 runs (15 atoms): 195 to 235 s each on 16 vCPUs (AMD EPYC, Intel Xeon)."]}